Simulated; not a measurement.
{"title": "HF breaking the Si–Si dimer bond of (*Si)₂(*SiH)SiCl, on Si(100)-(2×1), with one H on each dimer atom", "sort": "cleavage of a dimer bond", "process": "chemical etching, by neutral molecules or atoms in a vacuum, with no ions, light or solvent", "equation": "(*Si)₂(*SiH)SiCl + HF(g) → (*Si)₂SiClF + *SiH₂", "notation": "A star marks an atom that is bound to the rest of the solid, a dot a dangling bond, and (g) one molecule or atom in the gas.", "surface": "Si(100)-(2×1), with one H on each dimer atom. On the reacting Si atom, Cl took the place of H.", "molecules": ["HF, hydrogen fluoride"], "series": [{"series": "A molecule breaks one of a surface atom's bonds (the proton's relay: none; the surface: Si(100)-(2×1), with one H on each dimer atom; the site: 1; the bond: to *SiH (a dimer bond); the atom's end groups: Cl; the atom's bonds to the solid: 3)", "what_changes": "the etchant", "here": "HF"}, {"series": "A molecule breaks one of a surface atom's bonds (the etchant: HF; the proton's relay: none; the surface: Si(100)-(2×1), with one H on each dimer atom; the site: 1; the bond: to *SiH (a dimer bond); the atom's bonds to the solid: 3)", "what_changes": "the atom's end groups", "here": "Cl"}, {"series": "A molecule breaks one of a surface atom's bonds (the etchant: HF; the proton's relay: none; the atom's end groups: Cl; the atom's bonds to the solid: 3; the kind of bond: one to the solid)", "what_changes": "the surface and its site, and where an atom has unlike bonds the one that breaks", "here": "Si(100)-(2×1), with one H on each dimer atom; site 1; (*Si)₂(*SiH)SiCl; bond to *SiH (a dimer bond)"}], "method": {"slab": "The slab was cut from the bulk crystal, with 7 atomic layers and an H-capped back. The lowest 2 layers and their H are held. For this record DFT relaxed all but the 32 held atoms of the slab's 80 (Si₅₆H₂₃Cl), in a periodic cell of 10.87 by 10.87 Å at 90° (1.18 nm²) that is 25 Å high. The cell's sides and the held atoms' places were set beforehand, with our DFT code, another plane-wave PAW code.", "dft": "Plane-wave PAW DFT in VASP 6.6.1, with a cutoff of 500 eV, a 2×2 mesh of k-points shifted from Γ by 0.5 and 0.5 of a step, Gaussian smearing of 0.01 eV and a dipole correction. Each gas is one molecule in a box, at the same cutoff. The PAW datasets are VASP's Cl_h, F_GW_new, H_GW and Si, whose projectors are applied in real space on slabs. Structures were converged on r²SCAN+rVV10's own forces, to 0.03 eV/Å unless a doubt says otherwise, by our optimiser, in which a learned potential only chooses the next point. Each energy is then a single point from a fresh start, with its total moment held at a whole number. Where a closed shell on a slab had orbitals that polarise easily, or a narrow gap, a start with opposed moments was tried too, and a triplet if that won, if the gap was narrow or, in r²SCAN+rVV10, if one atom had filled and empty levels close together. A molecule with a small gap was tried at other total moments. Other methods began from r²SCAN+rVV10's moments, and on a slab kept an open shell's total. The lowest state is given, and that search can miss a lower one. The values in HSE06-D3(BJ), rev-vdW-DF2 and RPBE are such single points on r²SCAN+rVV10's structures, and not those methods' own minima or saddles. RPBE has no dispersion term, so can put a state that dispersion binds, as it does a large adsorbed molecule, far too high. Short launches in RPBE start each run, seed its spins, and print the charges of r²SCAN+rVV10's orbitals, which they then hold still. Their energies and forces, of which VASP can warn, aren't used. HSE06's exact exchange is on VASP's coarser grid (PRECFOCK = Fast), which by an estimate puts about 1% of such cases off by 0.02 to 0.05 eV, or over 10% of a small value.", "search": "Paths were searched with the potential PET-MAD (PET-MAD-S 1.6, learned from r²SCAN without spin), with D3(BJ) added. From 1 choice of reacting atoms it relaxed 102 poses with the bonds half made, tried to climb from 8 of them to saddles, and drove the bonds from 10 other starts, and found 14 paths, repeats included. 2 of the lowest paths were then tried in DFT. The record gives one that runs downhill from the gas if there is one, and otherwise the lowest, preferring those without side reactions. Each saddle has a negative curvature in DFT, and was followed down on both sides. A lower path, or another reaction altogether, may exist. Any barrier between the gas and the path's start wasn't searched for in DFT. Beside those counts, a second search from 25 new starts, with another learned potential, offered DFT one further path. The path that is given came from it. The lowest product was also sought by a second search, from new starts.", "clusters": "A value “on a cluster” is the slab's in HSE06-D3(BJ), plus the named method's less HSE06-D3(BJ)'s on H14ClFSi9, which is cut from each structure around the reacting atoms, with H on its 12 cut bonds. A gas is its own cluster. Those runs are PySCF's, all-electron and scalar-relativistic (X2C), with density fitting and no counterpoise correction. The functionals are in x2c-TZVPPall with added diffuse functions, and the VV10 and rVV10 terms are evaluated on densities that were converged without them. Whatever the cluster leaves out, such as most of a molecule's binding by dispersion, stays the hybrid's. As a test of the cut, the change from r²SCAN+rVV10 to HSE06-D3(BJ) in the barrier differs by 0.04 eV between cluster and slab, or 2% of that value. In six steps of deposition, ωB97M-V's values on a cluster lay a mean 0.07 eV (6%) from its values on the whole slab in our DFT code, mostly binding more, and 0.19 eV (25%) for one adsorption.", "zero_point_terms": "They are harmonic, from the vibrations of 10 atoms at and around the reacting bonds, with all the others held. DFT's are from central differences of 0.03 Å, which soften the turning of an X–H, so that a free H₂'s or HF's reads up to about 200i cm⁻¹. "}, "known_errors": ["Where 17 saddles from the same search were set against experiments, mostly for small molecules on silicon and metals, r²SCAN+rVV10's energy from the gas was off by 0.38 eV on average (70% of their mean size), and too low in 16. Against seven measured activation energies of eliminations from silanes, halodisilanes and germanes in the gas, r²SCAN+rVV10 with zero-point terms was off by 0.18 eV on average (8%), and missed our mark on the changes between like reactions (0.28 eV off, or about 100% of their mean size). On those molecules ωB97M-V (7%) and CCSD(T) (5%) met our marks. The highest step of one atom's removal didn't predict the measured activation energies of eight whole etches of Si and SiO₂, and missed our mark. Three of those, all by halogens or their atoms, had a stage for which no path to a stable product was found, and the other five were off by 0.8 eV on average (about 80%). These checks, and any counts of repeated searches, are from calculations in our DFT code, another code. The quickest 26 of 28 steps that were searched afresh in both codes had the same sort of outcome, though in one a search found only a part of the path. Their r²SCAN+rVV10 barriers and other energies differed by a mean 0.018 eV (under 2%), and by at most 0.05 eV but for two reaction energies (0.13 and 0.28 eV), whose searches probably found different products. The other 2 weren't compared.", "In a random 44 steps with a whole barrier, a harder search from another seed moved that by a mean 0.04 eV (3%), and lowered no highest saddle by over 0.05 eV, but in two it found only a barrier 0.3 or 0.5 eV (5 or 48%) higher. Of eight with a partial or stray path, it lowered one by 1.05 eV (75% of those barriers' mean). Of 11 with no barrier, it gave a saddle in one. ", "Energies are electronic ones, extrapolated to no smearing, with no zero-point, thermal or entropy terms and no spin–orbit coupling. They hold for this slab and coverage, and the slab's size wasn't varied for this case."], "doubts": ["This is the flat monohydride, whereas a wafer that was last cleaned in HF is rougher and richer in H."], "reacting_bonds": {"mechanism_searched": "The reacting Si atom gains F, and the Si atom from which it parts gains H.", "site_and_mechanism": "directly", "bonds_to_form": ["Si49–F81", "Si52–H82"], "bonds_to_break": ["F81–H82", "Si49–Si52"]}, "outcome": "One saddle was found on the path.", "values": [{"quantity": "barrier", "definition": "The energy of the saddle less that of the adsorbed complex. The path itself starts 0.06 eV above the latter, and no barrier between those two was calculated.", "eV": {"r²SCAN+rVV10": 1.67, "HSE06-D3(BJ)": 1.78, "rev-vdW-DF2": 1.56, "RPBE": 1.74, "ωB97M-V on a cluster": 1.79}, "agreement": "The slab's 3 methods with dispersion span 0.22 eV, or 13% of r²SCAN+rVV10's value.", "zero_point_term_to_add_eV": {"r²SCAN+rVV10": -0.12}}, {"quantity": "saddle's energy from the gas", "definition": "The energy of the saddle less that of the reactants apart. It's negative where the saddle lies below the gas's level.", "eV": {"r²SCAN+rVV10": 1.31, "HSE06-D3(BJ)": 1.48, "rev-vdW-DF2": 1.24, "RPBE": 1.73, "ωB97M-V on a cluster": 1.5}, "agreement": "The slab's 3 methods with dispersion agree on the sign, and span 0.24 eV, or 18% of r²SCAN+rVV10's value. RPBE, without dispersion, has the same sign as r²SCAN+rVV10.", "zero_point_term_to_add_eV": {"r²SCAN+rVV10": -0.06}}, {"quantity": "reverse barrier", "definition": "The energy of the saddle less that of the path's end.", "eV": {"r²SCAN+rVV10": 2.62, "HSE06-D3(BJ)": 2.6, "rev-vdW-DF2": 2.4, "RPBE": 2.36, "ωB97M-V on a cluster": 2.87}, "agreement": "The slab's 3 methods with dispersion span 0.22 eV, or 8% of r²SCAN+rVV10's value.", "zero_point_term_to_add_eV": {"r²SCAN+rVV10": -0.1}}, {"quantity": "adsorption energy", "definition": "The energy of the adsorbed complex less that of the reactants apart. It's negative where the gas binds, before it reacts. Only places near the reacting sites were searched.", "eV": {"r²SCAN+rVV10": -0.36, "HSE06-D3(BJ)": -0.3, "rev-vdW-DF2": -0.32, "RPBE": -0.01, "ωB97M-V on a cluster": -0.29}, "agreement": "The slab's 3 methods with dispersion agree on the sign, and span 0.06 eV, or 17% of r²SCAN+rVV10's value.", "zero_point_term_to_add_eV": {"r²SCAN+rVV10": 0.06}}, {"quantity": "reaction energy", "definition": "The energy of the path's end less that of the reactants apart. It's negative where the step releases energy. The product is the minimum in which this path ends, and may not be the lowest.", "eV": {"r²SCAN+rVV10": -1.31, "HSE06-D3(BJ)": -1.12, "rev-vdW-DF2": -1.16, "RPBE": -0.64, "ωB97M-V on a cluster": -1.37}, "agreement": "The slab's 3 methods with dispersion agree on the sign, and span 0.19 eV, or 15% of r²SCAN+rVV10's value. RPBE, without dispersion, has the same sign as r²SCAN+rVV10.", "zero_point_term_to_add_eV": {"r²SCAN+rVV10": 0.04}}], "rate_constants": {"about": "log₁₀ of rates in s⁻¹ over one saddle at one site, by harmonic transition-state theory. Each takes its method's energies, and r²SCAN+rVV10's quantum vibrations of the atoms that the zero-point terms cover, with those under 50 cm⁻¹ raised to that. The spread is that of the methods with dispersion. It isn't the whole error, since tunnelling, other paths, anharmonic motion and the other atoms' entropy are left out. None is given where a barrier is too low for the theory, or from a molecule that the method binds by under 3kT. They haven't been checked against measurements, and aren't rates of growth or etching.", "tables": [{"of": "From the gas over the saddle. It's for a free site and an ideal gas at 1 Torr, and holds while adsorbed molecules mostly desorb again. None is given where they would mostly fill the site.", "rates": [{"celsius": 25, "log10_per_second": {"r²SCAN+rVV10": -17.8, "HSE06-D3(BJ)": -20.7, "rev-vdW-DF2": -16.7, "RPBE": -24.9, "ωB97M-V on a cluster": -21.0}, "spread_in_decades": 4.3}, {"celsius": 250, "log10_per_second": {"r²SCAN+rVV10": -8.8, "HSE06-D3(BJ)": -10.5, "rev-vdW-DF2": -8.2, "RPBE": -12.8, "ωB97M-V on a cluster": -10.7}, "spread_in_decades": 2.5}, {"celsius": 600, "log10_per_second": {"r²SCAN+rVV10": -3.9, "HSE06-D3(BJ)": -4.9, "rev-vdW-DF2": -3.5, "RPBE": -6.3, "ωB97M-V on a cluster": -5.0}, "spread_in_decades": 1.5}]}, {"of": "From the adsorbed complex over the saddle. The molecule can desorb instead, so this doesn't rank gases by how readily they react.", "rates": [{"celsius": 25, "log10_per_second": {"r²SCAN+rVV10": -13.8, "HSE06-D3(BJ)": -15.6, "rev-vdW-DF2": -12.0, "RPBE": null, "ωB97M-V on a cluster": -15.8}, "spread_in_decades": 3.8}, {"celsius": 250, "log10_per_second": {"r²SCAN+rVV10": -2.5, "HSE06-D3(BJ)": -3.5, "rev-vdW-DF2": -1.5, "RPBE": null, "ωB97M-V on a cluster": -3.6}, "spread_in_decades": 2.1}, {"celsius": 600, "log10_per_second": {"r²SCAN+rVV10": 3.5, "HSE06-D3(BJ)": 2.9, "rev-vdW-DF2": 4.2, "RPBE": null, "ωB97M-V on a cluster": 2.9}, "spread_in_decades": 1.3}]}, {"of": "Backwards from the path's end over the saddle.", "rates": [{"celsius": 25, "log10_per_second": {"r²SCAN+rVV10": -29.8, "HSE06-D3(BJ)": -29.6, "rev-vdW-DF2": -26.1, "RPBE": -25.5, "ωB97M-V on a cluster": -34.1}, "spread_in_decades": 8.0}, {"celsius": 250, "log10_per_second": {"r²SCAN+rVV10": -11.3, "HSE06-D3(BJ)": -11.2, "rev-vdW-DF2": -9.2, "RPBE": -8.9, "ωB97M-V on a cluster": -13.8}, "spread_in_decades": 4.6}, {"celsius": 600, "log10_per_second": {"r²SCAN+rVV10": -1.4, "HSE06-D3(BJ)": -1.3, "rev-vdW-DF2": -0.1, "RPBE": 0.0, "ωB97M-V on a cluster": -2.9}, "spread_in_decades": 2.8}]}]}, "notes": ["A separate search over sites and conformers found no product of this equation alone that lies more than 0.05 eV below this path's."], "states": {"about": "All of these are r²SCAN+rVV10's, unless a key names another method. An atom's number is its place in the cell, and a bonded neighbour is any atom within about 1.3 times the sum of the covalent radii, which at a saddle can be a mere contact. Energies count from the surface before the step, with any arriving gas far away. An imaginary wavenumber is from DFT's curvature along a direction that the optimiser's model gave, so its size is roughly a lower limit. Stiff vibrations are the harmonic ones above 1300 cm⁻¹, of the atoms around the reacting bonds alone. A slab's gap and edges are those of the whole thin slab at its k-points, surface states and underside included, so they aren't the material's own. Those points omit Γ, so they can overstate even the slab's gap, and serve only to compare states. Where a molecule has no bound empty level, its LUMO is a state of its box. The dipole is the whole cell's, and is positive where its positive end is on top. Bader's charges are left out where their basins were doubtful, and on a slab with covalent bonds between like atoms, where their signs can mislead. Hirshfeld's are on another scale, and are usually several times smaller. ", "in_order": [{"state": "the surface before the step", "is": "a minimum", "lengths_Å": {"Si49–Si52": 2.41}, "stiff_vibrations_per_cm": [2163], "bonded_neighbours_Å": {"Si49": "Cl80 2.08, Si41 2.35, Si48 2.35, Si52 2.41", "Si52": "H75 1.49, Si44 2.35, Si43 2.35, Si49 2.41"}, "hirshfeld_charges_e": {"Si49": 0.1, "Si52": 0.07}, "gap_eV": {"r²SCAN+rVV10": 1.67, "HSE06-D3(BJ)": 2.1}, "band_edges_from_the_vacuum_eV": {"r²SCAN+rVV10": {"highest_filled": -5.46, "lowest_empty": -3.78}, "HSE06-D3(BJ)": {"highest_filled": -5.71, "lowest_empty": -3.61}}, "dipole_e_Å": -0.09}, {"state": "the arriving gas", "is": "a molecule of HF", "lengths_Å": {"F81–H82": 0.92}, "stiff_vibrations_per_cm": [4055], "bonded_neighbours_Å": {"F81": "H82 0.92", "H82": "F81 0.92"}, "hirshfeld_charges_e": {"F81": -0.22, "H82": 0.22}, "homo_lumo_gap_eV": {"r²SCAN+rVV10": 9.72, "HSE06-D3(BJ)": 10.73}}, {"state": "the adsorbed complex", "is": "a minimum off the path, the lowest that was found with the gas whole, which may lie at another site", "energy_eV": -0.36, "lengths_Å": {"F81–H82": 0.94, "H82–Cl80": 2.09, "F81–Si46": 3.18}, "stiff_vibrations_per_cm": [2163, 3617], "bonded_neighbours_Å": {"Si46": "Si35 2.35, Si54 2.35, Si51 2.35, Si34 2.38", "Cl80": "Si49 2.13", "F81": "H82 0.94", "H82": "F81 0.94"}, "hirshfeld_charges_e": {"Si46": 0.01, "Cl80": -0.07, "F81": -0.18, "H82": 0.13}, "gap_eV": {"r²SCAN+rVV10": 1.67, "HSE06-D3(BJ)": 2.1}, "dipole_e_Å": -0.05}, {"state": "the path's start", "is": "a minimum", "energy_eV": -0.3, "lengths_Å": {"Si49–F81": 3.54, "Si52–H82": 3.39, "F81–H82": 0.94, "Si49–Si52": 2.41}}, {"state": "the saddle", "is": "a saddle", "energy_eV": 1.31, "lengths_Å": {"Si49–F81": 2.01, "Si52–H82": 1.92, "F81–H82": 1.06, "Si49–Si52": 2.94}, "angles_deg": {"H82–F81–Si49": 78, "Si52–Si49–F81": 71, "F81–H82–Si52": 167, "Si49–Si52–H82": 44}, "imaginary_wavenumber_per_cm": 503, "stiff_vibrations_per_cm": [1786, 2091], "bonded_neighbours_Å": {"Si49": "F81 2.01, Cl80 2.12, Si48 2.34, Si41 2.36", "Si52": "H75 1.51, Si44 2.33, Si43 2.34", "F81": "H82 1.06, Si49 2.01", "H82": "F81 1.06"}, "hirshfeld_charges_e": {"Si49": 0.19, "Si52": 0.03, "F81": -0.11, "H82": 0.07}, "gap_eV": {"r²SCAN+rVV10": 1.7, "HSE06-D3(BJ)": 2.13}, "dipole_e_Å": -0.09}, {"state": "the path's end", "is": "a minimum", "energy_eV": -1.31, "lengths_Å": {"Si49–F81": 1.61, "Si52–H82": 1.48, "F81–H82": 2.36, "Si49–Si52": 4.11}, "stiff_vibrations_per_cm": [2157, 2236], "bonded_neighbours_Å": {"Si49": "F81 1.61, Cl80 2.06, Si48 2.34, Si41 2.34", "Si52": "H82 1.48, H75 1.49, Si44 2.35, Si43 2.35", "F81": "Si49 1.61", "H82": "Si52 1.48"}, "hirshfeld_charges_e": {"Si49": 0.24, "Si52": 0.13, "F81": -0.17, "H82": -0.07}, "gap_eV": {"r²SCAN+rVV10": 1.72, "HSE06-D3(BJ)": 2.15}, "dipole_e_Å": -0.09}]}, "structures": {"about": "Positions in Å of the reacting groups and the atoms that hold them, with the vacuum along +z. The minima and saddles are r²SCAN+rVV10's. The slab is periodic in its plane, so two bonded atoms may be printed a cell apart.", "the path's start": "Si41 4.17 6.74 13.70; Si43 4.00 1.43 13.74; Si44 6.72 4.15 13.71; Si48 1.42 3.99 13.72; Si49 3.24 4.93 14.87; Si52 4.94 3.22 14.94; H75 5.32 2.90 16.35; Cl80 2.71 5.54 16.83; F81 2.72 2.56 17.46; H82 2.70 3.50 17.47", "the saddle": "Si41 4.19 6.71 13.71; Si43 4.01 1.42 13.71; Si44 6.74 4.16 13.71; Si48 1.41 3.97 13.71; Si49 2.95 5.17 15.00; Si52 5.06 3.11 14.93; H75 5.65 2.53 16.19; Cl80 1.85 6.61 16.10; F81 3.01 4.22 16.78; H82 3.81 3.76 16.24", "the path's end": "Si41 4.15 6.78 13.70; Si43 4.03 1.40 13.75; Si44 6.76 4.12 13.74; Si48 1.37 4.01 13.70; Si49 2.78 5.37 14.97; Si52 5.69 2.47 15.03; H75 6.74 1.41 15.14; Cl80 1.70 6.46 16.34; F81 3.71 4.44 15.89; H82 5.35 2.81 16.42"}, "run_times": ["search for the step's paths with the learned potential PET-MAD and D3(BJ) (82 atoms): 1,604 s on 16 vCPUs (AMD EPYC).", "starts for a second search with the learned potential PET-MAD and D3(BJ) (82 atoms): 267 s on 8 vCPUs (AMD EPYC).", "searches for saddles and their ends with a learned potential, and not DFT (82 atoms): 30 s on one shared H100.", "single points on a second search's paths with the learned potential PET-MAD and D3(BJ) (82 atoms): 25 s on 4 vCPUs (AMD EPYC).", "search for the lowest product with the learned potential PET-MAD and D3(BJ) (82 atoms): 254 s on 16 vCPUs (AMD EPYC).", "first guesses at the step's saddles with the learned potential PET-MAD and D3(BJ) (82 atoms): 401 s on 16 vCPUs (AMD EPYC).", "relaxations with a learned potential, and not DFT (82 atoms): 33 s on one shared H100.", "checks of the proposed structures with the learned potential PET-MAD and D3(BJ) (82 atoms): 21 s on 8 vCPUs (AMD EPYC).", "single points of a molecule or a capped cluster in HSE06-D3(BJ), ωB97M-V, r²SCAN+rVV10, in a triple-zeta basis, in PySCF, 4 runs (23 to 25 atoms): 178 to 265 s each on 16 vCPUs (AMD EPYC, Intel Xeon).", "single points of a molecule or a capped cluster in HSE06-D3(BJ), ωB97M-V, r²SCAN+rVV10, in a triple-zeta basis, in PySCF (2 atoms): 10 s on 8 vCPUs (AMD EPYC)."]}